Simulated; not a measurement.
{"formula": "Ba2CuWO6", "space_group": "C2/m", "property": "effective masses", "method": {"name": "r²SCAN without spin–orbit coupling or phonons, as the bare bands' conductivity masses, averaged over each edge's carriers at 300 K", "program": "The DFT code and BoltzTraP2 26.3.1"}, "notes": ["A carrier's mass is the harmonic mean over directions.", "The distance to the next band is the least at one k-point, among the states within 0.1 eV of the edge.", "The moments are held in their order, which a real crystal may have lost at 300 K. Another order, even of nearly the same energy, can halve or double a heavy mass.", "Values are capped at 50 mₑ. A heavier mass is only rough, and the interpolation's noise can make it far too light.", "Coordinates of k are in the reciprocal axes of the conventional cell.", "The remaining notes are on the crystal's structure and ground state.", "r²SCAN can choose the wrong magnetic order, or give one to a crystal that really has none."], "caution": "Some of these results are doubtful; see the notes after them.", "values": {"electron_mass_mₑ": 18, "electron_masses_by_direction_mₑ": {"along b": 6.5, "at 11° from c": "over 50", "at 11° from the normal to the bc plane": "over 50"}, "electron_density_of_states_mass_mₑ": 22, "effective_density_of_conduction_states_at_300_K_per_cm3": 2.6e+21, "conduction_bottom_at": "near k = (1, 0.31, −0.5)", "distance_to_the_next_conduction_band_of_its_spin_eV": 1.38, "hole_mass_mₑ": 3.4, "hole_masses_by_direction_mₑ": {"at 19° from the normal to the bc plane": 1.6, "at 19° from c": 6.5, "along b": 9.2}, "hole_density_of_states_mass_mₑ": 5.0, "effective_density_of_valence_states_at_300_K_per_cm3": 2.8e+20, "valence_top_at": "Γ", "distance_to_the_next_valence_band_of_its_spin_eV": 0.42}, "structure": {"cell": {"a": 10.242, "b": 5.695, "c": 10.022, "beta": 107.91}, "sites": [["Ba", "4i", 0.1296, 0, 0.3791], ["Ba", "4i", 0.2829, 0, 0.8502], ["Cu", "4i", 0.4046, 0, 0.2156], ["W", "2a", 0, 0, 0], ["W", "2d", 0, 0.5, 0.5], ["O", "4i", 0.1825, 0, 0.127], ["O", "4i", 0.3643, 0, 0.5959], ["O", "8j", 0.0513, 0.2417, 0.8908], ["O", "8j", 0.1037, 0.2679, 0.6308]], "relaxed_in": "r²SCAN", "starting_structure": "a calculated one from the Alexandria database"}, "ground_state": {"method": "r²SCAN", "program": "dft", "energy_above_hull_meV_per_atom": 37, "magnetic_order": "antiferromagnetic"}, "notes_on_the_results": {"notes": ["Electrons, whose edge lies at a point near k = (1, 0.31, −0.5): 6.52 mₑ along b, 140 at 11° from c and 560 at 11° from the normal to the bc plane, with a harmonic mean of 18.5. Their density-of-states mass, with all bands and valleys, is 22.1 mₑ. At the edge's own wavevector, the next band of its spin lies 1.84 eV higher. Among the states within 0.1 eV of the edge, that vertical distance falls to about 1.38 eV.", "HSE06 puts the conduction bottom near k = (0, 0.35, 0.5), so the electrons' masses may differ from these.", "HSE06 puts the valence top near k = (0, 0.18, 0), so the holes' masses may differ from these.", "The gap of these bands, 1.15 eV, is well under HSE06's, 3.53, but HSE06 can overstate the gaps of such compounds, so either may be the nearer.", "The remaining notes are on the crystal's structure and ground state.", "The crystal's relaxation began in space group R-3m with 20 atoms in the primitive cell, and didn't keep that symmetry.", "Another structure of this formula, one from the Materials Project in space group I4/mmm, lies 25 meV per atom below the crystal.", "Against the structure on which the magnetic orders were first compared, the lowest one's relaxation strains the crystal by up to 3.2% and shifts atoms by up to 0.26 Å.", "Without a U, the gap in r²SCAN of a compound with moments on an open d shell can be several times too narrow."], "on_the_method": {"known_error": "We have no test on magnets or on bands as narrow as its electrons' and holes', whose masses depend strongly on the functional, and whose real carriers often hop as small polarons."}}, "run_times": {"this_property": ["r²SCAN single point with band energies, 6 runs (20 atoms, 160 k-points, spin-polarised): from 34 s (bands at 2 k-points) to 2.0 min (bands at 320 k-points) on 16 vCPUs (AMD EPYC), summing to 7.9 min.", "BoltzTraP2, band interpolation and Boltzmann transport (20 atoms, 4 bands, 527 irreducible k-points): 6 s on 4 vCPUs (AMD EPYC).", "Together these used 2.1 vCPU-hours."]}}